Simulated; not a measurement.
{"formula": "InTe", "space_group": "C2/m", "property": "electric field gradients and quadrupole couplings", "method": {"name": "r²SCAN+rVV10", "program": "dft", "known_error": "In our tests on 74 crystals, 83 quadrupole couplings of various elements lay typically 10% from the measured ones, and within 25% four times in five, though small ones can be far off."}, "notes": ["The gradients are for atoms at rest. Vzz is the tensor's principal value of largest size. A coupling is the size of eQVzz/h, for the isotope's tabulated quadrupole moment Q (Stone, IAEA, INDC(NDS)-0833, 2021). A site's number counts its element's sites in the structure's order.", "Spin–orbit coupling is left out, which can move the gradients at and beside In and Te. In our tests it moved some heavy elements' by next to nothing, and Bi's in Bi₂Se₃ by over half.", "The remaining notes are on the crystal's structure and ground state.", "Without spin–orbit coupling, a narrow gap in r²SCAN+rVV10 of a compound of Sb, Te, Hg or Tl can be too wide as well as too narrow."], "caution": "The crystal's structure or ground state is in some doubt; see the notes after the results.", "structure": {"cell": {"a": 18.345, "b": 4.315, "c": 10.98, "beta": 101.54}, "sites": [["In", "4i", 0.0669, 0, 0.0871], ["In", "4i", 0.2505, 0, 0.7025], ["In", "4i", 0.3643, 0, 0.5705], ["Te", "4i", 0.0386, 0, 0.3359], ["Te", "4i", 0.3368, 0, 0.949], ["Te", "4i", 0.3519, 0, 0.3095]], "relaxed_in": "r²SCAN+rVV10", "starting_structure": "a calculated one from the Alexandria database"}, "values": {"sites": {"In1": {"Vzz_1e21_V_per_m2": -11.1, "asymmetry": 0.16, "Vzz_axis": "towards a neighbouring In", "isotope": "115In", "quadrupole_coupling_size_MHz": 207, "highest_NQR_line_MHz": 34.5}, "In2": {"Vzz_1e21_V_per_m2": -11.4, "asymmetry": 0.08, "Vzz_axis": "towards a neighbouring In", "isotope": "115In", "quadrupole_coupling_size_MHz": 212, "highest_NQR_line_MHz": 35.4}, "In3": {"Vzz_1e21_V_per_m2": -10.9, "asymmetry": 0.19, "Vzz_axis": "towards a neighbouring In", "isotope": "115In", "quadrupole_coupling_size_MHz": 204, "highest_NQR_line_MHz": 33.9}, "Te1": {"Vzz_1e21_V_per_m2": -10.7, "asymmetry": 0.31}, "Te2": {"Vzz_1e21_V_per_m2": -8.3, "asymmetry": 0.22}, "Te3": {"Vzz_1e21_V_per_m2": -9.6, "asymmetry": 0.05}}}, "ground_state": {"method": "r²SCAN+rVV10", "program": "dft", "energy_above_hull_meV_per_atom": 6, "magnetic_order": "none"}, "notes_on_the_results": {"notes": ["By Löwdin's projections, In1's p orbital along the axis of Vzz holds 0.70 electrons, and the two across it 0.53 each on average; In2's p orbital along the axis of Vzz holds 0.72 electrons, and the two across it 0.54 each on average; In3's p orbital along the axis of Vzz holds 0.72 electrons, and the two across it 0.54 each on average. These counts move charge from anions to cations, so they compare only between sites with like neighbours, and to about 0.03 electron. In our tests an imbalance of under 0.2 electron followed the gradient poorly.", "The remaining notes are on the crystal's structure and ground state.", "The crystal lies 6 meV per atom above another structure of this formula, one built by analogy with a form of InSe, in space group R3m."]}, "run_times": {"this_property": ["r²SCAN+rVV10 single point with electric field gradients (12 atoms, 108 k-points): 15 s on 16 vCPUs (AMD EPYC).", "r²SCAN+rVV10 single point (12 atoms, 108 k-points): 19 s on 16 vCPUs (AMD EPYC).", "Together these used 9.1 vCPU-minutes."]}}